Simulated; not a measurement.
{"material": "amorphous Si₇₇N₁₃H₁₀ at 2.228 g/cm³", "family": "covalent amorphous films", "design": {"base": "Si", "second": "N", "second_percent": 13, "third": "H", "third_percent": 10, "fourth": null, "fourth_percent": 0, "packing": 93}, "nominal_atomic_percent": {"H": 10.0, "N": 13.0, "Si": 77.0}, "method": "One cell of this glass, which learned potentials quenched from the melt and DFT then relaxed. One cell's values scatter about the glass's. Springs hindered gas molecules from forming while it was hot, and where there is Si they also hinder any O from bonding to C or H. The density is an input. So fast a quench leaves far more dangling bonds than a real film has, and the composition may really crystallise or unmix. VASP then calculated the cells in r²SCAN+rVV10 at one k-point, without spin. A cell counts as relaxed if no force is over 0.15 eV/Å. A learned potential proposes how the ions follow a strain or a field, and directions in which it slides are pinned. That can leave one cell's modulus a fifth too high. The moduli are Voigt's averages, an upper bound. Neighbours are counted within 0.4 Å of the sum of their covalent radii but not across four-membered rings, and their means are over the atoms other than hydrogen. The mean bond length averages each kind of bond's median, and leaves out bonds to hydrogen. The formation energy is from the elements' crystals and molecules, whose runs had their own cutoff and k-meshes, with no correction. The electrons' responses are plain r²SCAN's. The spectrum is of independent electrons on a finer mesh, with the empty bands raised by HSE06's shift. The index is at 633 nm, from ε∞ in a finite field, with that spectrum's dispersion. A defect's absorption can pull a cell's index below √ε∞.", "check_against_measurements": {"summary": "Against measurements on deposited films, at their measured densities, this method's mean error, and its root-mean-square error in a change, were: Young's modulus 15% high and 31% (9 cases, and 4 with no value); index 31% high and 76% (10 cases, and 7 with no value); dielectric constant κ 4% low and 23% (13 cases, and 1 with no value). Over amorphous materials of all sorts, they were 1% high and 2% for 50 bond lengths, and 1% high and 13% for 53 coordination numbers. The index did no better than predicting no change. No formation energy or thermal conductivity was compared.", "properties": {"Young's modulus": {"bar": "missed, with an error in a change of 31%, against a bar of 22% and 143% for predicting no change", "least_change_taken_as_resolved": "37%"}, "dielectric constant κ": {"bar": "missed, with an error in a change of 23%, against a bar of 15% and 40% for predicting no change", "least_change_taken_as_resolved": "27%"}, "mean bond length": {"bar": "missed, with an error in a change of 2.7% among films, against a bar of 2% and 22% for predicting no change", "least_change_taken_as_resolved": "4%"}, "mean coordination number": {"bar": "missed, with an error in a change of 13% (15% among films), against a bar of 10% and 69% for predicting no change", "least_change_taken_as_resolved": "17%"}}, "failed": {"refractive index": "an error in a change of 76%, against a bar of 3.5% and 18% for predicting no change"}}, "atoms_in_the_cell": {"H": 10, "N": 14, "Si": 81}, "density_g_per_cm3": 2.228, "youngs_modulus_gpa": 103.263, "mean_coordination": 3.789, "mean_bond_length_angstrom": 2.206, "formation_energy_ev_per_atom": -0.013, "pressure_gpa": 0.087, "bulk_modulus_gpa": 71.036, "shear_modulus_gpa": 41.052, "hse06_gap_between_levels_at_gamma_ev": 0.266, "failures": ["It gave no response to a field. Its gap in r²SCAN is under 0.25 eV, which is too narrow for a finite field."], "structure_from_the_learned_potential": {"cubic_cell_side_angstrom": 12.274, "positions_angstrom": {"H": [[1.295, 4.459, 4.756], [0.589, 8.001, 4.475], [10.803, 8.714, 3.862], [9.076, 7.066, 3.578], [11.052, 6.505, 4.818], [11.05, 3.592, 2.664], [11.621, 6.748, 2.401], [4.424, 8.32, 2.978], [11.037, 4.738, 6.584], [0.854, 10.372, 0.825]], "N": [[5.37, 1.597, 2.148], [8.213, 9.217, 1.724], [7.843, 6.816, 0.071], [8.356, 10.718, 4.2], [6.532, 6.822, 2.432], [2.791, 10.694, 11.267], [1.771, 8.277, 11.944], [0.642, 2.581, 6.46], [5.825, 10.342, 2.87], [6.775, 1.665, 12.119], [5.055, 11.593, 0.47], [5.714, 8.767, 0.604], [7.531, 12.043, 1.694], [3.244, 9.854, 1.674]], "Si": [[5.27, 8.271, 11.257], [9.831, 1.573, 5.003], [4.467, 9.896, 8.092], [1.839, 8.639, 4.969], [4.052, 1.324, 10.333], [0.294, 7.342, 11.702], [1.037, 2.989, 4.795], [3.745, 2.221, 1.95], [12.245, 0.677, 1.961], [4.925, 4.787, 8.511], [4.698, 0.741, 4.95], [3.092, 4.361, 11.897], [8.198, 3.008, 4.141], [3.388, 1.428, 8.119], [6.702, 6.467, 11.023], [7.789, 6.31, 8.972], [4.949, 10.109, 1.393], [7.115, 7.931, 1.237], [7.873, 10.308, 5.866], [9.86, 11.648, 4.126], [5.416, 4.289, 4.25], [2.94, 7.871, 8.54], [6.25, 5.094, 2.189], [3.954, 4.572, 1.744], [4.789, 10.8, 4.224], [11.491, 2.756, 10.666], [7.526, 10.579, 2.661], [10.545, 11.417, 1.906], [7.219, 4.468, 5.683], [11.508, 2.377, 3.415], [8.853, 0.04, 0.559], [11.325, 8.307, 9.9], [6.053, 2.425, 10.745], [7.614, 2.495, 9.032], [11.958, 11.635, 5.427], [5.905, 10.159, 9.992], [2.72, 10.147, 3.344], [6.022, 2.097, 3.69], [2.719, 1.568, 4.004], [10.989, 1.055, 9.005], [2.993, 7.563, 10.855], [8.219, 11.194, 10.63], [1.299, 12.015, 3.638], [5.407, 7.506, 5.758], [11.618, 1.4, 6.685], [1.565, 5.629, 10.789], [10.264, 10.064, 11.035], [2.674, 11.463, 7.898], [3.577, 5.587, 3.758], [9.919, 7.237, 8.434], [8.374, 2.322, 0.281], [9.887, 9.326, 1.073], [6.132, 0.554, 1.032], [0.475, 1.274, 12.034], [3.157, 6.814, 5.683], [7.761, 0.184, 6.857], [10.969, 7.209, 1.143], [5.493, 1.071, 7.055], [0.884, 8.977, 8.626], [5.231, 7.207, 3.506], [9.198, 5.746, 0.567], [5.209, 4.611, 10.825], [9.558, 3.952, 11.306], [8.312, 3.993, 1.986], [5.606, 9.742, 6.081], [9.026, 8.252, 6.464], [0.454, 4.216, 9.314], [4.367, 11.472, 11.15], [6.22, 3.239, 7.347], [10.094, 7.593, 4.519], [1.679, 10.795, 9.885], [1.793, 3.243, 7.643], [11.97, 11.807, 10.58], [10.914, 5.108, 8.023], [8.722, 0.455, 8.932], [2.7, 2.047, 12.078], [2.138, 9.823, 0.349], [7.303, 6.599, 6.697], [1.086, 10.176, 6.615], [2.933, 5.525, 7.59], [8.98, 4.334, 9.108]]}}, "structure_relaxed_by_dft": {"cubic_cell_side_angstrom": 12.274, "positions_angstrom": {"H": [[1.409, 4.464, 4.762], [0.556, 8.018, 4.425], [10.729, 8.737, 3.891], [9.04, 7.031, 3.596], [11.043, 6.514, 4.826], [11.119, 3.67, 2.624], [11.613, 6.787, 2.439], [4.431, 8.362, 3.021], [11.036, 4.793, 6.562], [0.848, 10.449, 0.812]], "N": [[5.368, 1.524, 2.183], [8.223, 9.226, 1.724], [7.84, 6.824, 0.053], [8.347, 10.742, 4.213], [6.534, 6.817, 2.407], [2.799, 10.701, 11.249], [1.746, 8.31, 11.959], [0.669, 2.608, 6.465], [5.833, 10.35, 2.867], [6.771, 1.686, 12.152], [5.074, 11.581, 0.438], [5.724, 8.772, 0.599], [7.539, 12.043, 1.696], [3.244, 9.885, 1.663]], "Si": [[5.243, 8.263, 11.265], [9.93, 1.64, 4.934], [4.461, 9.874, 8.076], [1.824, 8.616, 4.933], [4.067, 1.319, 10.33], [0.281, 7.339, 11.718], [1.098, 3.005, 4.799], [3.763, 2.185, 1.962], [12.258, 0.696, 1.956], [5.064, 4.851, 8.481], [4.711, 0.711, 4.969], [3.047, 4.315, 11.89], [8.234, 3.006, 4.134], [3.35, 1.41, 8.13], [6.662, 6.438, 11.041], [7.748, 6.234, 9.004], [4.963, 10.113, 1.386], [7.126, 7.936, 1.229], [7.826, 10.293, 5.86], [9.862, 11.674, 4.167], [5.446, 4.254, 4.214], [2.938, 7.886, 8.575], [6.269, 5.066, 2.171], [3.985, 4.518, 1.688], [4.791, 10.785, 4.223], [11.488, 2.813, 10.678], [7.536, 10.589, 2.665], [10.552, 11.43, 1.941], [7.211, 4.436, 5.683], [11.57, 2.452, 3.374], [8.863, 0.037, 0.572], [11.318, 8.309, 9.909], [6.059, 2.433, 10.76], [7.61, 2.451, 9.042], [11.968, 11.647, 5.442], [5.906, 10.13, 9.965], [2.721, 10.138, 3.343], [6.043, 2.068, 3.708], [2.74, 1.55, 4.033], [10.979, 1.091, 9.009], [2.972, 7.582, 10.884], [8.212, 11.178, 10.641], [1.308, 12.019, 3.639], [5.376, 7.479, 5.727], [11.627, 1.435, 6.682], [1.574, 5.645, 10.802], [10.26, 10.066, 11.053], [2.657, 11.45, 7.889], [3.627, 5.562, 3.702], [9.868, 7.248, 8.462], [8.378, 2.33, 0.283], [9.909, 9.338, 1.102], [6.132, 0.54, 1.033], [0.458, 1.284, 12.016], [3.129, 6.765, 5.617], [7.671, 0.092, 6.931], [10.975, 7.227, 1.165], [5.466, 0.994, 7.093], [0.867, 8.994, 8.621], [5.219, 7.204, 3.464], [9.209, 5.762, 0.557], [5.176, 4.585, 10.84], [9.533, 3.97, 11.296], [8.35, 3.988, 1.98], [5.574, 9.704, 6.072], [8.96, 8.239, 6.478], [0.434, 4.28, 9.3], [4.39, 11.459, 11.113], [6.238, 3.188, 7.349], [10.052, 7.584, 4.537], [1.652, 10.822, 9.896], [1.789, 3.25, 7.687], [11.942, 11.823, 10.579], [10.881, 5.13, 8.007], [8.719, 0.438, 8.942], [2.699, 2.004, 12.091], [2.125, 9.857, 0.342], [7.26, 6.566, 6.7], [1.092, 10.158, 6.593], [3.015, 5.582, 7.601], [8.976, 4.286, 9.082]]}}, "run_times": ["melt and quenches on learned NEPs in LAMMPS, and an anneal on PET-MAD-S 1.6, 6 runs (105 to 111 atoms): 3,116 to 5,513 s each on 4 vCPUs (AMD EPYC, Intel Xeon).", "r²SCAN+rVV10 relaxation in VASP, 6 runs (105 to 111 atoms): 500 to 1,012 s each on 16 vCPUs (AMD EPYC, Intel Xeon).", "r²SCAN response to a field in VASP, with no result, 2 runs: 94 to 117 s each on 16 vCPUs (AMD EPYC).", "r²SCAN+rVV10 elastic constants in VASP, 6 runs (105 to 111 atoms): 1,182 to 1,670 s each on 16 vCPUs (AMD EPYC, Intel Xeon).", "HSE06 levels in VASP, 4 runs (105 to 111 atoms): 101 to 160 s each on 16 vCPUs (AMD EPYC, Intel Xeon).", "r²SCAN optical spectrum in VASP, 4 runs (105 to 111 atoms): 386 to 1,235 s each on 16 vCPUs (AMD EPYC, Intel Xeon).", "r²SCAN response to a field in VASP, 2 runs (105 to 106 atoms): 1,189 to 2,046 s each on 16 vCPUs (AMD EPYC, Intel Xeon).", "r²SCAN+rVV10 force constants in VASP, 2 runs (105 to 106 atoms): 1,072 to 1,085 s each on 16 vCPUs (AMD EPYC)."]}